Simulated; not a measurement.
{"formula": "Bi2Cu2O2SeS", "space_group": "P4mm", "property": "Raman spectrum", "method": {"name": "harmonic modes at Γ, from force constants, Born charges and Raman tensors by perturbation theory in r²SCAN, with Placzek's formula for a powder's areas at 532 nm and 300 K, off resonance", "program": "The DFT code, with our own scripts for the modes, their symmetries and their areas", "known_error": "In our tests on 40 insulators, half of 110 measured Raman lines were met within 1.4%, and nine in ten within 7%; the line of largest area was the one that is measured strongest in 8 of 10 crystals (whose spectra we took from memory), and no efficiency was set against a measured one."}, "notes": ["Strongest means of largest area. Widths aren't calculated, and a narrow line may stand taller.", "Only a few kinds of bond are examined in naming a mode's motion, so it may also stretch others.", "Copper's filled 3d levels lie too high in r²SCAN, which often makes the gap far too narrow, so the electrons' response may be several times too large.", "The vibrations are calculated without spin–orbit coupling, which can shift them with such heavy atoms.", "Stability away from Γ wasn't calculated.", "The remaining notes are on the crystal's structure and ground state.", "The ground state's two gaps alone don't show whether spin–orbit coupling has inverted the bands.", "r²SCAN puts Cu's and Ag's filled d levels too high, so such a compound's gap is typically 0.6 to 1.1 eV too narrow, and can close.", "With spin–orbit coupling a gap in r²SCAN is usually too narrow, unless the bands are inverted, so it needn't be nearer the real one than the gap without."], "caution": "Some of these results are doubtful; see the notes after them.", "values": {"lines_allowed_by_symmetry": 14, "strongest_line_cm-1": 75, "strongest_line_percent_of_area": 27, "strongest_line_efficiency_1e-9_per_cm_per_sr": 12000, "total_efficiency_1e-9_per_cm_per_sr": 46000, "lines": [{"frequency_cm-1": 40, "symmetry": "E", "area_percent_of_strongest": null, "kinetic_energy_and_motion": "Bi 36%, Cu 35%, Se 17%"}, {"frequency_cm-1": 62, "symmetry": "E", "area_percent_of_strongest": 74, "kinetic_energy_and_motion": "Bi 85%"}, {"frequency_cm-1": 75, "symmetry": "E", "area_percent_of_strongest": 100, "kinetic_energy_and_motion": "Cu 74%"}, {"frequency_cm-1": 81, "symmetry": "A1", "area_percent_of_strongest": 4, "kinetic_energy_and_motion": "Bi 35%, Cu 28%, Se 28%"}, {"frequency_cm-1": 86, "symmetry": "E", "area_percent_of_strongest": 2, "kinetic_energy_and_motion": "Se 59%, Cu 36%"}, {"frequency_cm-1": 94, "symmetry": "B1", "area_percent_of_strongest": 25, "kinetic_energy_and_motion": "Cu 100%"}, {"frequency_cm-1": 138, "symmetry": "A1", "area_percent_of_strongest": 22, "kinetic_energy_and_motion": "Cu 50%, Se 41%"}, {"frequency_cm-1": 157, "symmetry": "A1", "area_percent_of_strongest": 33, "kinetic_energy_and_motion": "Bi 95%"}, {"frequency_cm-1": 205, "symmetry": "E", "area_percent_of_strongest": 8, "kinetic_energy_and_motion": "S 57%, Cu 23%; stretches Cu–S"}, {"frequency_cm-1": 235, "symmetry": "A1", "area_percent_of_strongest": 57, "kinetic_energy_and_motion": "S 75%, Se 19%; stretches Cu–S"}, {"frequency_cm-1": 265, "symmetry": "E", "area_percent_of_strongest": 2, "kinetic_energy_and_motion": "O 82%; stretches Bi–O"}, {"frequency_cm-1": 360, "symmetry": "B1", "area_percent_of_strongest": 15, "kinetic_energy_and_motion": "O 100%; stretches Bi–O"}, {"frequency_cm-1": 424, "symmetry": "A1", "area_percent_of_strongest": 1, "kinetic_energy_and_motion": "O 90%; stretches Bi–O"}, {"frequency_cm-1": 430, "symmetry": "E", "area_percent_of_strongest": 28, "kinetic_energy_and_motion": "O 100%; stretches Bi–O"}], "optical_modes_by_where_symmetry_allows_them": {"Raman": "2B1", "Raman and infrared": "5A1 + 7E"}, "mean_electronic_permittivity": 11.76}, "structure": {"cell": {"a": 3.891, "c": 8.831}, "sites": [["Bi", "1a", 0, 0, 0], ["Bi", "1b", 0.5, 0.5, 0.2859], ["Cu", "2c", 0.5, 0, 0.6604], ["O", "2c", 0.5, 0, 0.1394], ["Se", "1a", 0, 0, 0.4735], ["S", "1b", 0.5, 0.5, 0.8097]], "relaxed_in": "r²SCAN", "starting_structure": "a calculated one from the Open Quantum Materials Database"}, "ground_state": {"method": "r²SCAN", "program": "dft", "energy_above_hull_meV_per_atom": 0, "magnetic_order": "none"}, "notes_on_the_results": {"notes": ["Its lines under 50 cm⁻¹ aren't counted among the strongest, in the shares or in the efficiencies. They lie close to the laser's own line, and their areas go nearly as the inverse square of an unsure frequency. As calculated, and in percent of the strongest line above 50 cm⁻¹, the area is 5 at 40 cm⁻¹.", "The line at 62 cm⁻¹ is 74% as strong as the strongest, so the calculation's error could make them change places.", "For the three strongest lines above 50 cm⁻¹, the sites with at least 15% of the kinetic energy are: Cu (74%) in the E line at 75 cm⁻¹; Bi1 (47%) and Bi2 (38%) in the E line at 62 cm⁻¹; S (75%) and Se (19%) in the A1 line at 235 cm⁻¹. An element's sites are numbered in the structure's order.", "With a least direct gap of only 0.77 eV in r²SCAN, the Raman strengths are rough, and in our test a gap of 1.2 eV gave ZnO the wrong strongest line. They grow fast as a gap narrows, so any error in the gap shows in them, and a laser of 2.33 eV that is near the real gap, or above it, gives other strengths, by resonance.", "Polar modes are given at their transverse frequencies, with only the Raman area that is scattered within about 15 cm⁻¹ of those. Their longitudinal and oblique waves scatter at other frequencies, up to 504 cm⁻¹, and are left out of the lines, the total and the shares."]}, "run_times": {"this_property": ["r²SCAN DFPT Γ-point phonons, permittivity and Born charges with their ground state (8 atoms, 294 k-points, further k-points of its own for the field's response): 65 s on 16 vCPUs (AMD EPYC).", "r²SCAN DFPT Γ-point phonons with their ground state (8 atoms, 1,152 k-points): 90 s on 16 vCPUs (AMD EPYC).", "r²SCAN DFPT Raman tensors and χ⁽²⁾ with their ground state (8 atoms, 108 k-points, 864-point k-mesh for the density and further k-points of its own for the field's response): 4.9 min on 16 vCPUs (AMD EPYC).", "Together these used 2.0 vCPU-hours."]}}